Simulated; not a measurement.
{"formula": "SrV4O9", "space_group": "P4/n", "property": "band gap", "method": {"name": "HSE06, without phonons or spin–orbit coupling", "program": "dft", "known_error": "In our tests on seven magnetic oxides of Ti or V, HSE06's gap was 0.9 to 2.2 eV wider than the measured one."}, "notes": ["Excitations within a partly filled d shell can absorb light far below this gap.", "Coordinates of k are in the reciprocal axes of the conventional cell.", "The remaining notes are on the crystal's structure and ground state.", "r²SCAN+U can choose the wrong magnetic order, or give one to a crystal that really has none.", "A U can give moments to a compound with one d electron that really has none, as it does the metal SrVO₃, and VO₂, whose ions really pair."], "values": {"band_gap_eV": 3.99, "gap_type": "direct", "valence_top_at": "Z", "conduction_bottom_at": "Z", "least_direct_gap_eV": 3.99, "sizes_of_the_largest_moments_within_atomic_spheres_μB": {"V": 0.7}}, "structure": {"origin_choice": 2, "cell": {"a": 8.353, "c": 5.32}, "sites": [["Sr", "2c", 0.25, 0.25, 0.3542], ["V", "8g", 0.0374, 0.6588, 0.1208], ["O", "2a", 0.25, 0.75, 0], ["O", "8g", 0.0069, 0.6736, 0.4181], ["O", "8g", 0.042, 0.1426, 0.031]], "relaxed_in": "r²SCAN+U (U = 1 eV on V)", "starting_structure": "a measured one from the Crystallography Open Database"}, "ground_state": {"method": "r²SCAN+U", "program": "dft", "energy_above_hull_meV_per_atom": 17, "band_gap_eV": 2.34, "magnetic_order": "antiferromagnetic"}, "notes_on_the_results": {"notes": ["The conduction bands are as low at a point near k = (0.43, 0.43, 0), to within 0.01 eV."]}, "run_times": {"this_property": ["HSE06 single point with band energies (28 atoms, 36 k-points, bands at 2 k-points, spin-polarised): 7.7 min on 16 vCPUs (AMD EPYC)."]}}